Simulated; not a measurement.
{"formula": "BaIr2Al9", "space_group": "P6/mmm", "property": "dilute substitutional solute", "of": {"solute": "Ru"}, "method": {"name": "r²SCAN supercell, relaxed in a fixed cell and corrected for its strain", "program": "dft", "known_error": "In pure non-magnetic metals, plain r²SCAN missed 22 measured heats of solution by 0.13 eV on average and up to 0.5, 32 changes of volume by 0.6 Å³ and up to 3.8, with transition metals' the worst, and 18 bindings with a vacancy by 0.07 eV and up to 0.2, and all three heats at saturation were 0.3 to 0.7 eV too high; no compound was checked."}, "notes": ["One atom of Ru took the place of one of Ir or Al or Ba in a supercell of 72 atoms that repeats every 11.5 Å, and the atoms were relaxed in the fixed cell. Each of four unlike sites was calculated.", "Only the kinds of vacancy beside the solute were calculated, and the host's commonest may be another.", "An element's sites are numbered in the order in which the structure lists them.", "The values leave out spin–orbit coupling."], "caution": "Some of these results are doubtful; see the notes after them.", "values": {"replaces": "Ir", "heat_of_solution_from_its_element_eV": -2.27, "chemical_potential_of_the_replaced_atom_for_that_heat_from_its_element_eV": -3.04, "heat_of_solution_at_saturation_eV": 0.07, "change_of_volume_Å3_per_solute_atom": -0.8, "strongest_binding_with_a_neighbouring_vacancy_that_is_not_rare_at_that_chemical_potential_eV": 0.12, "that_vacancy_is_of": "Ir"}, "structure": {"cell": {"a": 8.137, "c": 4.065}, "sites": [["Ba", "1a", 0, 0, 0], ["Ir", "2c", "1/3", "2/3", 0], ["Al", "3f", 0.5, 0, 0], ["Al", "6m", 0.2136, 0.4272, 0.5]], "relaxed_in": "r²SCAN", "starting_structure": "a calculated one from the Open Quantum Materials Database"}, "ground_state": {"method": "r²SCAN", "program": "dft", "energy_above_hull_meV_per_atom": 0, "magnetic_order": "none"}, "notes_on_the_results": {"notes": ["Those differ slightly, which adds to the error of any difference between the runs, and can by itself fail a check.", "Its heat of solution on Ir is −2.27 eV, counted from hcp Ru (space group P6_3/mmc), so dissolving it gives off heat. That is for the growth of the host that favours the solute most, with a chemical potential, counted from the element at 0 K, of −3.04 eV for Ir, in equilibrium with solid BaIrAl₉ (structure by analogy). The heat would be 0.73 eV on Al2, 1.74 eV on Al1 and 2.26 eV on Ba, in the growth that favours each. So those differences needn't be site preferences. The Ru prefers the site of Ir to that of Al2 by 3.39 eV where the host is grown poorest in Ir, the site of Ir to that of Al2 by 1.85 eV where it is poorest in Al, and the site of Ir to that of Al2 by 3.19 eV where it is poorest in Ba. At saturation the heat on Ir is 0.07 eV, with chemical potentials, counted from the elements at 0 K, of −2.12 eV for Ru and −2.82 eV for Ir, in equilibrium with solid BaAl₄ from the Materials Project, solid RuAl₂ from the Materials Project and solid Ru₄Al₁₃. The higher the heat at saturation, the less dissolves.", "With the Ru on Ir, relaxing moves the nearest atoms: 9 Al by 0.02 Å inwards. The Ru stays on the site, and as nearest neighbours has 9 Al at 2.33 to 2.62 Å. By the cell's stress and the host's bulk modulus, each atom of Ru would shrink the crystal by 0.8 Å³, or 4% of a mean atom's volume. The Ru has next to no moment.", "On Al2 the Ru would change the volume by −3.7 Å³, has next to no moment, and has 8 Al at 2.60 to 2.85 Å and 2 Ir at 2.92 Å. On Al1 it would change the volume by +0.6 Å³, has a moment of 0.98 μB, and has 2 Ir at 2.52 Å and 8 Al at 2.80 Å. On Ba it would change the volume by −5.8 Å³, ends 2.13 Å off the site, has a moment of 0.42 μB, and has 5 Al at 2.42 to 2.53 Å.", "Its binding energy with a vacancy of Ir at 4.07 Å is 0.12 eV, so they attract. There the Ru, which is on Ir, hardly moves towards the empty site or away. With other neighbours it is −0.09 eV for Al1 at 2.35 Å and −0.13 eV for Al2 at 2.64 Å. Each is counted from the solute and the vacancy in cells of their own, with every cell corrected for its strain. A lone vacancy takes 0.49 eV on Ir, 2.26 eV on Al2 and 2.45 eV on Al1, in the growth for which the heat of solution is given. A kind that takes over 0.3 eV more than the cheapest is rare, and its binding doesn't count.", "No site between the atoms was calculated. Each cell was relaxed again after the Ru, or a lone vacancy's neighbour, had been pushed 0.3 Å off its place, so that no symmetry could hold it. That lowered the cell's energy by 2.68 eV for the lone Ru on Ba, and the results above are for that form. A lower form may still have been missed. Zero-point motion and the entropy of vibrations are left out."]}, "run_times": {"this_property": ["Choice of a supercell: 2 s on 16 vCPUs (AMD EPYC).", "r²SCAN single point, 3 runs (12 atoms, 750 k-points): 23 to 49 s each on 4 vCPUs (Intel Xeon), summing to 96 s.", "r²SCAN single point, 23 runs: from 31 s (71 atoms, 3×3×3 k-mesh, spin-polarised) to 6.7 min (72 atoms, 5×5×5 k-mesh, spin-polarised) on 16 vCPUs, summing to 68 min.", "r²SCAN relaxation in a fixed cell, 32 runs (3×3×3 k-mesh): from 26 s (71 atoms, 6 steps) to 9.7 min (72 atoms, spin-polarised, 6 steps) on 16 vCPUs, summing to 67 min.", "r²SCAN single point, 2 runs (72 atoms, spin-polarised): 2.3 min (3×3×3 k-mesh) and 5.7 min (5×5×5 k-mesh) on 16 vCPUs (Intel Xeon).", "r²SCAN relaxation in a fixed cell (72 atoms, 3×3×3 k-mesh, spin-polarised, 6 steps): 6.8 min on 16 vCPUs (Intel Xeon).", "Together these used 40 vCPU-hours.", "Its runs, timed or not, include those on the perfect crystal, but not any shared ones behind its elements' energies and its competing phases."]}}